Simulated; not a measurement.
{"formula": "SrCaO2", "space_group": "I4_1/amd", "property": "surface energy and band edges", "of": {"face": "(1 0 0)", "termination": "SrCaO2, with SrCaO2 at 2.50 Å beneath it as cut"}, "method": {"name": "r²SCAN on a slab, with HSE06 for the band edges that are marked so", "program": "dft", "known_error": "In our tests on ten faces, ionisation energies were on average 0.4 eV off in HSE06 and 0.8 in r²SCAN, and up to 1.1 and 1.7 too low (MgO), and seven faces' affinities 0.3 and 0.4 eV off on average, and up to 0.9 and 1.2; the surface energy is untested."}, "notes": ["The band edges are the crystal's own, and leave out the face's states in the gap.", "The cut breaks 8.1 Ca–O (2.50 Å) and 8.1 Sr–O (2.50 Å) bonds per nm², for the two new faces together.", "The slab is bare and stoichiometric. A learned potential (PET-OMat) chose its cut and starting positions, from which r²SCAN relaxed it, with its middle held. A reconstruction may have been missed.", "The remaining notes are on the crystal's structure and ground state.", "The gap in r²SCAN is typically 20 to 30% too narrow, by our tests."], "caution": "Some of these results are doubtful; see the notes after them.", "structure": {"origin_choice": 2, "cell": {"a": 5, "c": 9.926}, "sites": [["Sr", "4a", 0, 0.75, 0.125], ["Ca", "4b", 0, 0.25, 0.375], ["O", "8e", 0, 0.25, 0.1351]], "relaxed_in": "r²SCAN", "starting_structure": "a calculated one from the Alexandria database", "slab": {"atoms": 64, "thickness_A": 20.0, "surface_cell": {"a": 5.0, "b": 9.93, "gamma": 90.0}}}, "values": {"surface_energy_J_per_m2": 0.66, "ionisation_energy_eV": 4.03, "electron_affinity_eV": 0.07, "ionisation_energy_hse06_eV": 4.65, "electron_affinity_hse06_eV": -0.37, "gap_at_face_eV": 3.14, "filled_surface_states_above_valence_top_eV": 0.13, "empty_surface_states_below_conduction_bottom_eV": 0.7, "tensile_surface_stress_averaged_over_directions_N_per_m": 1.8, "outer_atoms_move_out_from_slab_middle_A": {"O": -0.09, "Sr": 0.04, "Ca": -0.12}}, "ground_state": {"method": "r²SCAN", "program": "dft", "energy_above_hull_meV_per_atom": 35, "magnetic_order": "none"}, "notes_on_the_results": {"notes": ["The lowest of the face's empty states lies only 0.76 eV under the vacuum level, and so may reach well outside the face.", "The remaining notes are on the crystal's structure and ground state.", "Another structure of this formula, one from Alexandria in space group R-3m, lies 6 meV per atom below the crystal."]}, "run_times": {"this_property": ["The learned potential PET-OMat, first guess at the structure, which DFT may not use (8 atoms): 10 s on 4 vCPUs (AMD EPYC).", "The learned potential PET-OMat, screening and relaxations of candidate slabs, 3 runs (at most 128 atoms): from 18 s (1 face) to 2.6 min (13 faces) on 16 vCPUs (AMD EPYC), summing to 3.8 min.", "r²SCAN relaxation in a fixed cell, 6 runs (cell with vacuum): from 10 s (24 atoms, 16 k-points, 4 steps) to 34 s (64 atoms, 8 k-points, 4 steps) on 16 vCPUs (AMD EPYC), summing to 2.0 min.", "r²SCAN single point, 8 runs: from 4 s (8 atoms, 5×5×5 k-mesh) to 28 s (24 atoms, 25 k-points, cell with vacuum) on 4 vCPUs (AMD EPYC), summing to 2.0 min.", "r²SCAN single point, 4 runs (cell with vacuum): from 15 s (40 atoms, 15 k-points) to 22 s (64 atoms, 15 k-points) on 16 vCPUs (AMD EPYC), summing to 76 s.", "r²SCAN single point with band energies, 3 runs (cell with vacuum): from 29 s (40 atoms, 25 k-points, bands at 28 k-points) to 60 s (64 atoms, 15 k-points, bands at 18 k-points) on 16 vCPUs (AMD EPYC), summing to 2.0 min.", "r²SCAN single point with band energies (8 atoms, 75 k-points, bands at 1 k-point): 3 s on 4 vCPUs (AMD EPYC).", "HSE06 single point with band energies (8 atoms, 75 k-points, bands at 1 k-point): 7 s on 16 vCPUs (AMD EPYC).", "HSE06 single point, 3 runs (cell with vacuum): from 17 s (24 atoms, 9 k-points) to 41 s (40 atoms, 6 k-points) on 16 vCPUs (AMD EPYC), summing to 82 s.", "Together these used 3.0 vCPU-hours.", "These runs were for 3 cuts of its faces together."]}}